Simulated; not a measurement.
{"formula": "Tl2GaPaF8", "space_group": "I-4m2", "property": "relaxed structure and formation energy", "method": {"name": "r²SCAN", "program": "dft", "known_error": "On compounds of Pa to Cm in our tests, with or without rVV10, it missed over 50 measured formation enthalpies by 0.07 to 0.08 eV per atom and 147 volumes by 2.2% on average. Its competing phases and elements may have used any of our builds. Put on one zero, their energies agreed within 0.13 meV per atom in nine of ten, but about one magnetic run in fifty ended in another state."}, "notes": ["A learned potential took the relaxation's first steps, and DFT finished it. No distortion of lower symmetry was looked for, except any that an order of spins or orbitals brings, so the crystal may be unstable against one.", "The values with spin–orbit coupling rest on a further run, with no atom moved. All the others leave it out. With Pa to Cm we haven't tested the coupling's effect on the formation energy against measurement, and it can differ much between functionals and between programs.", "The hull is built from a list of measured and predicted phases of these elements, in the same method. Most of those were relaxed by a learned potential and then loosely by DFT, which in a few left the potential's cell as it was.", "In our tests the cohesive energies of Th to Cm missed by up to 1 eV per atom.", "Without spin–orbit coupling, which lowers free atoms of Tl, Pb, Bi and Po, the cohesive energy is too high.", "A label such as Tl1 counts that element's sites, in the structure's order.", "Our list of phases has no other structure of this formula, so none was compared.", "Few compounds of Pa have been made, so a missing competing phase is likelier than usual.", "Protactinium has no stable isotope, so this crystal is radioactive.", "Where empty 5f levels set the gap, that in r²SCAN can be far narrower than a hybrid functional's, and we haven't tested it against measurement.", "With spin–orbit coupling a gap in r²SCAN is usually too narrow, so it needn't be nearer the real one than the gap without."], "values": {"formation_energy_eV_per_atom": -2.956, "energy_above_hull_meV_per_atom": 109, "cohesive_energy_eV_per_atom": 4.66, "band_gap_eV": 3.31, "gap_is_direct": false, "least_direct_gap_eV": 3.36, "density_g_per_cm3": 6.41, "volume_Å3_per_atom": 18.61, "magnetic_order": "none", "formation_energy_with_spin_orbit_eV_per_atom": -2.932, "band_gap_with_spin_orbit_eV": 3.06, "least_direct_gap_with_spin_orbit_eV": 3.11, "dimensions_of_bonding": 3, "is_polar": false, "nearest_neighbours_Å": {"Pa–F": 2.22, "Ga–F": 2.75, "Tl–F": 2.79}, "neighbours": {"Tl1": "8 F at 2.79 Å [distorted TlF₈ cube]", "Tl2": "8 F at 2.84 Å [distorted TlF₈ cube]", "Ga": "8 F at 2.75 Å [distorted GaF₈ cube]", "Pa": "8 F at 2.22 Å [PaF₈ cube]", "F": "1 Pa at 2.22 Å, 1 Ga at 2.75 Å and 2 Tl at 2.79 and 2.84 Å"}, "lowest_mixture_of_other_formulas": [{"formula": "Tl2PaF7", "space_group": "C2/c", "share_of_atoms": 0.625, "formation_energy_eV_per_atom": -3.287, "structure_is_from": "Alexandria"}, {"formula": "TlGaF4", "space_group": "C2/c", "share_of_atoms": 0.208, "formation_energy_eV_per_atom": -2.636, "structure_is_by_analogy": true}, {"formula": "TlPa3F13", "space_group": "Pmc2_1", "share_of_atoms": 0.118, "formation_energy_eV_per_atom": -3.914, "structure_is_by_analogy": true}, {"formula": "Ga", "share_of_atoms": 0.049}], "energy_above_that_mixture_meV_per_atom": 109}, "structure": {"cell": {"a": 6.147, "c": 11.82}, "sites": [["Tl", "2a", 0, 0, 0], ["Tl", "2c", 0, 0.5, 0.25], ["Ga", "2b", 0, 0, 0.5], ["Pa", "2d", 0, 0.5, 0.75], ["F", "16j", 0.2052, 0.2888, 0.6415]], "relaxed_in": "r²SCAN", "before_relaxation": {"source": "a calculated one from the Alexandria database", "space_group": "I-4m2", "cell": {"a": 6.236, "c": 11.951}, "sites": [["Tl", "2a", 0, 0, 0], ["Tl", "2c", 0, 0.5, 0.25], ["Ga", "2b", 0, 0, 0.5], ["Pa", "2d", 0, 0.5, 0.75], ["F", "16j", 0.2038, 0.2903, 0.6418]]}}, "notes_on_the_results": {"notes": ["Through its 8 F, each Tl shares edges with 4 Tl, 4 Ga and 4 Pa. Through its 8 F, Ga shares edges with 8 Tl and 4 Pa. Through its 8 F, Pa shares edges with 8 Tl and 4 Ga.", "The formation energy is relative to hcp Tl, α-Ga, tetragonal Pa and F₂ molecules.", "No moments survive from a start with parallel spins.", "The band gap is indirect, from the zone-boundary point k = (0.5, 0.5, 0) to the zone-boundary point k = (0, 0, 1). The least direct gap lies at the zone-boundary point k = (0.5, 0.5, 0). Here k is in the reciprocal axes of the conventional cell."]}, "run_times": {"relaxation_and_ground_state": ["The learned potential PET-MAD, first guess at the structure, which DFT may not use (12 atoms): 14 s on 4 vCPUs (Intel Xeon).", "r²SCAN single point, 2 runs (12 atoms): 16 s (32 k-points) and 32 s (75 k-points, spin-polarised) on 4 vCPUs (Intel Xeon).", "r²SCAN relaxation (12 atoms, 75 k-points, 6 steps): 26 s on 4 vCPUs (Intel Xeon).", "r²SCAN relaxation (12 atoms, 200 k-points, 2 steps): 8 s on 16 vCPUs (Intel Xeon).", "r²SCAN single point with band energies, 2 runs (12 atoms, 75 k-points): 17 s (bands at 22 k-points) and 23 s (bands at 50 k-points) on 4 vCPUs (Intel Xeon).", "r²SCAN+SOC single point with band energies, 2 runs (12 atoms, 32 k-points): 5 s (with a search for the band edges over many further k-points) and 13 s (bands at 9 k-points) on 16 vCPUs.", "Together these used 15 vCPU-minutes."]}}